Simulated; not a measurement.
{"formula": "Bi11Co2O20", "space_group": "P1", "property": "magnetic ground state among collinear orders", "method": {"name": "r²SCAN+U (U = 2.3 eV on Co)", "program": "dft", "known_error": "On oxides and halides with a U in our tests, it told rightly whether a magnet has a net moment or is an antiferromagnet in 158 of 184, missed measured ordered moments by 0.3 μB on average, and gave an order to 10 of 11 that really have none. Its competing phases and elements may have used any of our builds. Put on one zero, their energies agreed within 0.13 meV per atom in nine of ten, but about one magnetic run in fifty ended in another state."}, "notes": ["The moments are spins alone, and a site's is that within a sphere whose radius is about 0.4 of its atom's shortest bond.", "A label such as Co1 counts that element's sites, in the structure's order.", "The values with spin–orbit coupling rest on a further run, with no atom moved and the spins started along c. All the others leave it out.", "In our tests on oxides, the gap in r²SCAN with a U missed measured ones by 0.5 eV on average, and was about as often too wide as too narrow."], "caution": "Some of these results are doubtful; see the notes after them.", "values": {"magnetic_order": "ferrimagnetic", "kind_of_order_is_decided_in_this_method": false, "net_moment_μB_per_formula_unit": 1.0, "magnetisation_T": 0.022, "site_moments_μB": {"Co1": 2.9, "Co2": -2.79, "O1": 0.38, "O3": 0.34, "O6": 0.43, "O14": -0.15, "O16": -0.16, "O19": -0.14}, "with_spin_orbit": {"sizes_of_spin_moments_μB": {"Co": {"from": 2.78, "to": 2.89}, "O": {"from": 0.0, "to": 0.44}}, "net_spin_moment_μB_per_formula_unit": 1.0}, "without_it_on_the_same_k_points": {"sizes_of_spin_moments_μB": {"Co": {"from": 2.79, "to": 2.9}, "O": {"from": 0.0, "to": 0.43}}, "net_spin_moment_μB_per_formula_unit": 1.0}, "list_of_orders": [{"order": "the ground state's order (spins opposed in all of the Co1–Co2 pairs at 3.34 Å, all at 5.96 Å, all at 6.92 Å and all at 7.73 Å)", "energy_meV_per_magnetic_atom": -76}, {"order": "spins opposed in all of the Co1–Co2 pairs at 3.34 Å, all at 5.96 Å, none at 6.92 Å and all at 7.73 Å", "energy_meV_per_magnetic_atom": -75}, {"order": "spins opposed in all of the Co1–Co2 pairs at 3.34 Å, all at 5.96 Å, all at 6.92 Å and none at 7.73 Å", "energy_meV_per_magnetic_atom": -75}, {"order": "spins opposed in all of the Co1–Co2 pairs at 3.34 Å, none at 5.96 Å, all at 6.92 Å and none at 7.73 Å", "energy_meV_per_magnetic_atom": -75}, {"order": "parallel spins", "energy_meV_per_magnetic_atom": 0}]}, "structure": {"cell": {"a": 8.599, "b": 8.832, "c": 8.869, "alpha": 109.26, "beta": 108.6, "gamma": 108.86}, "sites": [["Bi", "1a", 0, 0, 0], ["Bi", "1a", 0.001, 0.5574, 0.8665], ["Bi", "1a", 0.2909, 0.1814, 0.5042], ["Bi", "1a", 0.321, 0.3526, 0.9574], ["Bi", "1a", 0.3419, 0.7042, 0.3538], ["Bi", "1a", 0.466, 0.011, 0.1563], ["Bi", "1a", 0.4891, 0.6885, 0.7903], ["Bi", "1a", 0.6467, 0.499, 0.4553], ["Bi", "1a", 0.8137, 0.667, 0.1707], ["Bi", "1a", 0.8443, 0.0574, 0.5354], ["Bi", "1a", 0.9481, 0.3403, 0.2985], ["Co", "1a", 0.1785, 0.875, 0.6562], ["Co", "1a", 0.6375, 0.1008, 0.8112], ["O", "1a", 0.0077, 0.9162, 0.7085], ["O", "1a", 0.0381, 0.0957, 0.2856], ["O", "1a", 0.1365, 0.861, 0.4382], ["O", "1a", 0.1486, 0.2585, 0.6655], ["O", "1a", 0.162, 0.8579, 0.0509], ["O", "1a", 0.1785, 0.6751, 0.6553], ["O", "1a", 0.2599, 0.5769, 0.0152], ["O", "1a", 0.4, 0.471, 0.5408], ["O", "1a", 0.4183, 0.227, 0.2751], ["O", "1a", 0.4157, 0.0787, 0.8014], ["O", "1a", 0.5008, 0.9528, 0.3741], ["O", "1a", 0.528, 0.6014, 0.2966], ["O", "1a", 0.5366, 0.4846, 0.9178], ["O", "1a", 0.5577, 0.8488, 0.6485], ["O", "1a", 0.7544, 0.4567, 0.2574], ["O", "1a", 0.7657, 0.1072, 0.0315], ["O", "1a", 0.7872, 0.2266, 0.4068], ["O", "1a", 0.7868, 0.7397, 0.8993], ["O", "1a", 0.8269, 0.2125, 0.76], ["O", "1a", 0.942, 0.5297, 0.071]], "relaxed_in": "r²SCAN+U (U = 2.3 eV on Co)", "starting_structure": "a calculated one from the Alexandria database"}, "ground_state": {"method": "r²SCAN+U", "program": "dft", "energy_above_hull_meV_per_atom": 53}, "notes_on_the_results": {"notes": ["By their coarse meshes of k-points, the list's energies can be several meV off.", "The magnetic order is undecided, since the lowest states are too close to rank with confidence. One of them has opposed spins and no net moment, and the values are for another. Spins are opposed in all of the Co1–Co2 pairs at 3.33 Å.", "This is the lowest state found from 17 collinear starts. The list's distances and energies, per Co, are from rougher runs with fewer k-points, on the structure relaxed from parallel spins. With the two compared states relaxed and with the full k-points, this state lies 88 meV per Co below parallel spins. The gap depends on the order: in r²SCAN+U and on the same k-points, another state, with opposed spins and no net moment, has a gap that is 0.08 eV wider. The list leaves out further states, from −75 up.", "The electrons with a U may settle in several states, and this is the lowest that a search found in this cell."]}}